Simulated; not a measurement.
{"formula": "LiSr2SiO4F", "space_group": "P2_1/m", "property": "Seebeck coefficient against doping and temperature", "of": {"carriers": "holes"}, "method": {"name": "Boltzmann equation at a constant relaxation time, on r²SCAN's bands with spin–orbit coupling", "program": "The DFT code and BoltzTraP2 26.3.1", "known_error": "In our only tests with gaps over 1 eV in r²SCAN, on three oxides and TiCoSb, whose gaps reach 2.2 eV, it fell short of all 14 measured coefficients, typically by a third."}, "notes": ["BoltzTraP2 interpolated the bands from 227 k-points that symmetry leaves distinct, and misses further points near the edges by about 1 meV.", "Each mass is that of one parabolic band with as many holes and the same conductivity or Seebeck coefficient.", "While one sign of carrier conducts, the coefficient depends on how the relaxation time changes with energy, and not on its length. The second set of values has scattering in proportion to the density of states, which in doped crystals missed measurements by more, nearly always falling short, and sometimes had the wrong sign.", "Doping only moves the Fermi level in the static crystal's bands, which is crude at 10²¹ per cm³. Phonon drag and polarons are left out, and whether the crystal can be so doped or so heated isn't calculated.", "The remaining notes are on the crystal's structure and ground state.", "The gap in r²SCAN is typically 20 to 30% too narrow, by our tests."], "caution": "Some of these results are doubtful; see the notes after them.", "values": {"net_doping_per_cm3": [1e+18, 1e+19, 1e+20, 1e+21], "seebeck_coefficient_microvolt_per_K": {"300 K": [674, 476, 280, 104], "600 K": [761, 563, 366, 179], "900 K": [813, 614, 416, 224]}, "seebeck_coefficient_with_scattering_by_density_of_states_microvolt_per_K": {"300 K": [639, 441, 246, 67], "600 K": [710, 512, 314, 123], "900 K": [756, 558, 360, 166]}, "seebeck_coefficient_by_axis_microvolt_per_K": {"best conducting": {"300 K": [682, 484, 287, 111], "600 K": [765, 567, 369, 180], "900 K": [810, 611, 413, 219]}, "second": {"300 K": [654, 456, 258, 75], "600 K": [737, 539, 342, 160], "900 K": [802, 604, 407, 221]}, "third": {"300 K": [677, 480, 288, 136], "600 K": [849, 651, 456, 279], "900 K": [915, 716, 518, 321]}}, "conductivity_over_relaxation_time_1e18_per_ohm_m_s": {"300 K": [0.012, 0.12, 1.1, 10], "600 K": [0.0096, 0.096, 0.95, 8.7], "900 K": [0.0078, 0.078, 0.77, 7.2]}, "conductivity_over_relaxation_time_by_axis_1e18_per_ohm_m_s": {"best conducting": {"300 K": [0.025, 0.25, 2.5, 23], "600 K": [0.022, 0.22, 2.2, 20], "900 K": [0.018, 0.18, 1.8, 16]}, "second": {"300 K": [0.0091, 0.09, 0.88, 6.5], "600 K": [0.0062, 0.062, 0.6, 5.0], "900 K": [0.0046, 0.046, 0.45, 4.1]}, "third": {"300 K": [0.00065, 0.0065, 0.063, 0.62], "600 K": [0.00075, 0.0075, 0.075, 0.81], "900 K": [0.00097, 0.0097, 0.098, 1.0]}}, "fermi_level_below_the_valence_band_top_eV": {"300 K": [-0.15, -0.09, -0.02, 0.07], "600 K": [-0.34, -0.22, -0.1, 0.04], "900 K": [-0.57, -0.39, -0.21, -0.02]}, "conductivity_mass_in_electron_masses": {"300 K": [2.4, 2.4, 2.5, 2.8], "600 K": [2.9, 2.9, 3.0, 3.2], "900 K": [3.6, 3.6, 3.7, 3.9]}, "seebeck_mass_in_electron_masses": {"300 K": [4.1, 4.1, 4.0, 3.8], "600 K": [4.0, 4.0, 4.0, 4.0], "900 K": [3.9, 3.9, 3.9, 3.9]}, "highest_power_factor_over_relaxation_time_1e10_W_per_m_K2_s": {"300 K": 12, "600 K": 28, "900 K": 36}, "doping_at_that_power_factor_per_cm3": {"300 K": 4e+20, "600 K": 1e+21, "900 K": 1e+21}, "seebeck_coefficient_at_that_power_factor_microvolt_per_K": {"300 K": 162, "600 K": 179, "900 K": 224}, "gap_of_these_bands_eV": 5.79}, "structure": {"cell": {"a": 6.547, "b": 5.402, "c": 6.936, "beta": 112.52}, "sites": [["Li", "2e", 0.148, 0.25, 0.8813], ["Sr", "2e", 0.1601, 0.25, 0.3732], ["Sr", "2e", 0.6355, 0.25, 0.8996], ["Si", "2e", 0.6546, 0.25, 0.3347], ["O", "2e", 0.4032, 0.25, 0.1563], ["O", "2e", 0.6601, 0.25, 0.5693], ["O", "4f", 0.2233, 0.5069, 0.7115], ["F", "2a", 0, 0, 0]], "relaxed_in": "r²SCAN", "starting_structure": "a calculated one from the Materials Project"}, "ground_state": {"method": "r²SCAN", "program": "dft", "energy_above_hull_meV_per_atom": 5, "magnetic_order": "none"}, "notes_on_the_results": {"notes": ["The bands have a gap of 5.79 eV, against a gap of 5.79 eV without spin–orbit coupling.", "Within 0.3 eV of their top, the valence bands have maxima at the zone-boundary point k = (0.5, 0, 0) (one valley), at the zone-boundary point k = (0, 0, 0.5) (one valley, 0.13 eV lower), at the zone-boundary point k = (0.5, 0, 0) (one valley, 0.20 eV lower) and at a point near k = (0.28, 0.5, 0.08) (2 valleys, 0.26 eV lower). Here k is in the reciprocal axes of the conventional cell. Valleys with a barrier of under 15 meV between them count as one.", "The values without an axis are for grains of all orientations side by side. In so low a symmetry the axes are the conductivity's principal ones, which are found anew at each doping and temperature. It can conduct under 5% as well along the third as it does at best, so the coefficient there is of little use.", "The highest power factor is sought among the dopings of 10¹⁷ to 10²¹ per cm³ that give the coefficient the carriers' own sign, and leave the Fermi level within 0.5 eV of the gap. At 600 and 900 K it is still rising at one of those limits."]}, "run_times": {"this_property": ["r²SCAN+SOC single point with band energies, 3 runs (18 atoms, 48 k-points): from 25 s (bands at 42 k-points) to 61 s (bands at 169 k-points) on 16 vCPUs (Intel Xeon), summing to 2.0 min.", "BoltzTraP2, band interpolation and Boltzmann transport (18 atoms, 12 bands, 227 irreducible k-points): 5 s on 4 vCPUs (AMD EPYC).", "BoltzTraP2, band interpolation and search for valleys (18 atoms, 12 bands, 227 irreducible k-points): 3 s on 4 vCPUs (AMD EPYC).", "Together these used 33 vCPU-minutes."]}}